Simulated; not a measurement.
{"formula": "CeEu2B2N4", "space_group": "Immm", "property": "band gap", "method": {"name": "HSE06, without phonons or spin–orbit coupling", "program": "dft", "known_error": "In our tests HSE06 left no gap in two magnets that are measured to have one of about 1 eV or more."}, "notes": ["The calculation keeps the crystal's symmetry, so it could miss a gap that needs orbitals or charges to order, or atoms to pair.", "The remaining notes are on the crystal's structure and ground state.", "r²SCAN leaves the 4f electron of trivalent Ce at the Fermi level, which can make an insulator a metal. A partly filled 4f shell has several states in r²SCAN, and a calculation can end in one that is up to 0.1 eV per atom above the lowest. r²SCAN puts Eu's filled 4f levels too high, which narrows the gap of a compound of divalent Eu or closes it, and its volume can be 5% too small.", "r²SCAN can give a metal moments that are too large, or that the real one lacks, and can choose the wrong order."], "caution": "Some of these results are doubtful; see the notes after them.", "values": {"band_gap_eV": 0.0}, "structure": {"cell": {"a": 3.472, "b": 6.237, "c": 10.883}, "sites": [["Ce", "2a", 0, 0, 0], ["Eu", "4j", 0.5, 0, 0.3003], ["B", "4h", 0, 0.1462, 0.5], ["N", "8l", 0, 0.2615, 0.3838]], "relaxed_in": "r²SCAN", "starting_structure": "a calculated one, made by putting other elements into a structure from the Materials Project or the Crystallography Open Database and relaxing it with the learned potential PET-OMat"}, "ground_state": {"method": "r²SCAN", "program": "dft", "energy_above_hull_meV_per_atom": 26, "band_gap_eV": 0.0, "magnetic_order": "ferromagnetic", "kind_of_order_is_decided_in_this_method": false}, "notes_on_the_results": {"notes": ["Neither spin has a gap at the Fermi level in HSE06.", "HSE06's state is the lower of two that were found with the d or f orbitals filled differently, by 65 meV per atom.", "The remaining notes are on the crystal's structure and ground state.", "The magnetic order is undecided, since the lowest states are too close to rank with confidence."]}, "run_times": {"this_property": ["HSE06 single point with band energies, 2 runs (9 atoms, 135 k-points, bands at 11 k-points, spin-polarised): 8.0 to 26 min each on 16 vCPUs (Intel Xeon).", "PBEsol+U single point, 3 runs (9 atoms, 36 k-points, spin-polarised): 19 to 47 s each on 4 vCPUs (Intel Xeon), summing to 1.7 min.", "PBEsol+U search for the lowest filling of the orbitals (9 atoms, 36 k-points, spin-polarised, light settings): 1.8 min on 4 vCPUs (Intel Xeon).", "Together these used 9.4 vCPU-hours."]}}